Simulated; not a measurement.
{"formula": "CsCo2AsBr8", "space_group": "R-3", "property": "electric field gradients and quadrupole couplings", "method": {"name": "r²SCAN+U+rVV10 (U = 2.3 eV on Co)", "program": "dft", "known_error": "In our tests on 74 crystals, none a known magnet or with a U, 83 quadrupole couplings lay typically 10% from the measured ones, but small ones can be far off, and in four salts with nearly degenerate d orbitals Fe's Mössbauer splittings were mostly 1.6 to 3 times too large."}, "notes": ["The gradients are for atoms at rest. Vzz is the tensor's principal value of largest size. A coupling is the size of eQVzz/h, for the isotope's tabulated quadrupole moment Q (Stone, IAEA, INDC(NDS)-0833, 2021). A site's number counts its element's sites in the structure's order.", "The gradients are those of the magnetic state, whose order, uneven filling of the orbitals or slight distortion can give a site a gradient or an asymmetry that the structure's symmetry forbids. Where it makes a site's atoms differ, the largest is given. An NQR line leaves out the hyperfine field of that order, which would split it.", "The remaining notes are on the crystal's structure and ground state.", "In our tests on five chlorides and bromides, the gap in r²SCAN with a U was up to 1.5 eV too narrow.", "r²SCAN+U+rVV10 can choose the wrong magnetic order, or give one to a crystal that really has none."], "caution": "The crystal's structure or ground state is in some doubt; see the notes after the results.", "structure": {"cell": {"a": 6.634, "c": 28.667}, "sites": [["Cs", "3a", 0, 0, 0], ["Co", "6c", 0, 0, 0.2448], ["As", "3b", 0, 0, 0.5], ["Br", "6c", 0, 0, 0.3265], ["Br", "18f", 0.0209, 0.3368, 0.5537]], "relaxed_in": "r²SCAN+U+rVV10 (U = 2.3 eV on Co)", "starting_structure": "a calculated one from the Alexandria database"}, "values": {"sites": {"Cs": {"Vzz_1e21_V_per_m2": 5.11, "asymmetry": 0.0, "isotope": "133Cs", "quadrupole_coupling_size_MHz": 0.424, "highest_NQR_line_MHz": 0.091}, "Co": {"Vzz_1e21_V_per_m2": 1.01, "asymmetry": 0.0, "isotope": "59Co", "quadrupole_coupling_size_MHz": 10.3, "highest_NQR_line_MHz": 2.2}, "As": {"Vzz_1e21_V_per_m2": 0.136, "asymmetry": 0.0, "isotope": "75As", "quadrupole_coupling_size_MHz": 1.02, "highest_NQR_line_MHz": 0.511}, "Br1": {"Vzz_1e21_V_per_m2": 22.6, "asymmetry": 0.0, "Vzz_axis": "along c (towards a neighbouring Co)", "isotope": "79Br", "quadrupole_coupling_size_MHz": 169, "highest_NQR_line_MHz": 84.3}, "Br2": {"Vzz_1e21_V_per_m2": 30.8, "asymmetry": 0.79, "Vzz_axis": "at 44° to its shortest bond (to Co)", "isotope": "79Br", "quadrupole_coupling_size_MHz": 230, "highest_NQR_line_MHz": 126}}}, "ground_state": {"method": "r²SCAN+U+rVV10", "program": "dft", "energy_above_hull_meV_per_atom": 83, "magnetic_order": "antiferromagnetic"}, "notes_on_the_results": {"notes": ["By Löwdin's projections, Br1's p orbital along the axis of Vzz holds 1.73 electrons, and the two across it 1.88 each on average; Br2's p orbital along the axis of Vzz holds 1.60 electrons, and the two across it 1.89 each on average. These counts move charge from anions to cations, so they compare only between sites with like neighbours, and to about 0.03 electron. In our tests such counts followed large changes of a gradient, but not always those of about 10%.", "The remaining notes are on the crystal's structure and ground state.", "The electrons with a U may settle in several states, and this is the lowest that a search found in this cell."]}, "run_times": {"this_property": ["r²SCAN+U+rVV10 single point with electric field gradients (12 atoms, 108 k-points, spin-polarised): 59 s on 16 vCPUs (Intel Xeon).", "r²SCAN+U+rVV10 single point (12 atoms, 108 k-points, spin-polarised): 63 s on 16 vCPUs (Intel Xeon).", "Together these used 33 vCPU-minutes."]}}